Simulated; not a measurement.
{"formula": "SrPt5P2", "space_group": "Immm", "property": "orbital make-up of the electronic states", "method": {"name": "r²SCAN, with Löwdin's projections of the states", "program": "our DFT code", "known_error": "In our tests on 61 crystals, our DFT code and VASP agreed within 0.05 eV on a centre and 1 point on a share nine times in ten, but another choice of orbitals often changes a share by 10 to 60% of itself, and typically moves a centre by 0.1 eV, or by 0.3 for an early metal's d and 0.7 for a metal's p."}, "notes": ["Our DFT code projects the states on free atoms' orbitals, made orthogonal by Löwdin's method, and our own script averages over energy, so counts and shares are approximate.", "A shell's centre is the mean energy of the middle 80% of its filled states, over all its element's atoms, and its marks are the means around their 10% and 90% points. Its count includes its share of the bonds, so a formally empty shell has one too.", "Energies are from the Fermi level, and states are counted down to −12 eV, or −17 for P 3p. A shell may have gaps between its marks, so its centre is a mean and needn't be a level. Weight in a distant band can pull a mark far out, and the centre too.", "Densities of states are of both spins, and are converged to about 5%, except beside narrow peaks and in dips. Those at the Fermi level are averaged over about 0.1 eV, so beside a steep edge they take in its tail.", "The rest of the states lies in shells that aren't named, such as most elements' outer s, or in no orbital, as between the atoms. Most metals' empty p shells aren't projected on, so their neighbours' counts and shares take in part of that weight.", "The empty d shell of Sr is projected on for the shares, and not for the counts.", "The d shell of Sr is wide enough to take in part of the neighbours' states, so its weight at the Fermi level can be too high.", "These states are calculated without spin–orbit coupling, which would split Pt 5d."], "structure": {"cell": {"a": 4.166, "b": 6.915, "c": 9.468}, "sites": [["Sr", "2a", 0, 0, 0], ["Pt", "2d", 0.5, 0, 0.5], ["Pt", "8l", 0, 0.2031, 0.3481], ["P", "4j", 0.5, 0, 0.2541]], "relaxed_in": "r²SCAN", "starting_structure": "a calculated one from the Alexandria database"}, "values": {"filled_shells": {"Pt 5d": {"electrons_per_atom": 8.9, "centre_eV": -3.78, "lower_mark_eV": -6.3, "upper_mark_eV": -1.5}, "P 3p": {"electrons_per_atom": 3.6, "centre_eV": -5.78, "lower_mark_eV": -8.1, "upper_mark_eV": -1.1}}, "states_at_the_fermi_level_per_eV_per_atom": 0.6, "mean_states_per_eV_per_atom_in_ranges_from_the_fermi_level": {"−1.5 to 0 eV": 0.45, "−0.3 to 0 eV": 0.55, "0 to 0.3 eV": 0.57, "0 to 1.5 eV": 0.41}, "shares_at_the_fermi_level_percent": {"Pt 5d": 60, "P 3p": 22, "Sr 4d": 6, "the rest": 12}, "states_at_the_fermi_level_per_eV_per_atom_of_its_element": {"Sr 4d": 0.27, "Pt 5d": 0.58, "P 3p": 0.52}}, "ground_state": {"method": "r²SCAN", "program": "our DFT code", "energy_above_hull_meV_per_atom": 101, "magnetic_order": "none"}, "notes_on_the_results": {"notes": ["Within 1.5 eV of the Fermi level the density of states, per eV and atom and averaged over about 0.1 eV, is highest (0.62) at −0.05 eV. Within 1.5 eV of the Fermi level it is lowest (0.26) at the upper end of that range."]}, "run_times": {"this_property": ["Our DFT code, r²SCAN single point with density of states, 2 runs (8 atoms, 10×10×10 k-mesh, 18×18×18 k-mesh for the density of states): 36 to 39 s each on 16 vCPUs (AMD EPYC).", "Of these, the runs added for the analysis of the shells (methods run: r²SCAN) used 10 vCPU-minutes.", "Of these, the runs added for the analysis of the Fermi level (methods run: r²SCAN) used 9.6 vCPU-minutes.", "A calculation may also rest on runs that weren't added for it."]}}